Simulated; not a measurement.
{"material": "amorphous C₈₀H₂₀ at 2.796 g/cm³", "family": "covalent amorphous films", "design": {"base": "C", "second": "H", "second_percent": 20, "third": null, "third_percent": 0, "fourth": null, "fourth_percent": 0, "packing": 92}, "nominal_atomic_percent": {"C": 80.0, "H": 20.0}, "method": "One cell of this glass, which learned potentials quenched from the melt and DFT then relaxed. One cell's values scatter about the glass's. Springs hindered gas molecules from forming while it was hot, and where there is Si they also hinder any O from bonding to C or H. The density is an input. So fast a quench leaves far more dangling bonds than a real film has, and the composition may really crystallise or unmix. VASP then calculated the cells in r²SCAN+rVV10 at one k-point, without spin. A cell counts as relaxed if no force is over 0.15 eV/Å. A learned potential proposes how the ions follow a strain or a field, and directions in which it slides are pinned. That can leave one cell's modulus a fifth too high. The moduli are Voigt's averages, an upper bound. Neighbours are counted within 0.4 Å of the sum of their covalent radii but not across four-membered rings, and their means are over the atoms other than hydrogen. The mean bond length averages each kind of bond's median, and leaves out bonds to hydrogen. The formation energy is from the elements' crystals and molecules, whose runs had their own cutoff and k-meshes, with no correction. The electrons' responses are plain r²SCAN's. The spectrum is of independent electrons on a finer mesh, with the empty bands raised by HSE06's shift. The index is at 633 nm, from ε∞ in a finite field, with that spectrum's dispersion. A defect's absorption can pull a cell's index below √ε∞.", "check_against_measurements": {"summary": "Against measurements on deposited films, at their measured densities, this method's mean error, and its root-mean-square error in a change, were: Young's modulus 15% high and 31% (9 cases, and 4 with no value); index 31% high and 76% (10 cases, and 7 with no value); dielectric constant κ 4% low and 23% (13 cases, and 1 with no value). Over amorphous materials of all sorts, they were 1% high and 2% for 50 bond lengths, and 1% high and 13% for 53 coordination numbers. The index did no better than predicting no change. No formation energy or thermal conductivity was compared.", "properties": {"Young's modulus": {"bar": "missed, with an error in a change of 31%, against a bar of 22% and 143% for predicting no change", "least_change_taken_as_resolved": "37%"}, "dielectric constant κ": {"bar": "missed, with an error in a change of 23%, against a bar of 15% and 40% for predicting no change", "least_change_taken_as_resolved": "27%"}, "mean bond length": {"bar": "missed, with an error in a change of 2.7% among films, against a bar of 2% and 22% for predicting no change", "least_change_taken_as_resolved": "4%"}, "mean coordination number": {"bar": "missed, with an error in a change of 13% (15% among films), against a bar of 10% and 69% for predicting no change", "least_change_taken_as_resolved": "17%"}}, "failed": {"refractive index": "an error in a change of 76%, against a bar of 3.5% and 18% for predicting no change"}}, "atoms_in_the_cell": {"C": 91, "H": 22}, "density_g_per_cm3": 2.796, "youngs_modulus_gpa": 525.703, "mean_coordination": 3.648, "mean_bond_length_angstrom": 1.511, "formation_energy_ev_per_atom": 0.453, "pressure_gpa": 13.042, "bulk_modulus_gpa": 291.531, "shear_modulus_gpa": 219.142, "failures": [], "structure_from_the_learned_potential": {"cubic_cell_side_angstrom": 8.717, "positions_angstrom": {"C": [[7.226, 8.011, 7.574], [6.516, 3.836, 0.517], [6.531, 2.387, 7.166], [4.915, 5.091, 2.803], [3.284, 8.518, 1.872], [6.772, 3.638, 4.654], [8.204, 6.498, 4.544], [7.935, 0.133, 3.421], [7.576, 2.334, 4.901], [6.652, 7.724, 0.213], [1.368, 1.818, 5.125], [0.838, 2.51, 8.489], [2.355, 2.511, 8.605], [6.992, 8.132, 2.479], [4.713, 2.77, 3.634], [7.985, 1.199, 1.031], [7.129, 6.364, 0.727], [2.267, 5.956, 4.967], [0.255, 3.696, 3.759], [4.297, 1.37, 7.295], [5.086, 3.203, 0.107], [2.933, 2.534, 1.376], [7.443, 1.552, 3.533], [1.853, 5.001, 8.628], [7.835, 8.011, 4.681], [7.485, 4.232, 3.435], [8.645, 6.109, 0.49], [0.436, 5.326, 1.634], [7.419, 6.686, 2.258], [2.703, 3.987, 8.011], [4.86, 4.651, 6.946], [0.783, 0.135, 7.974], [6.433, 4.918, 7.396], [7.008, 0.126, 1.171], [7.03, 5.896, 6.542], [8.699, 7.873, 7.469], [6.194, 5.303, 0.211], [2.041, 3.562, 2.056], [4.66, 0.577, 6.207], [2.778, 7.813, 6.664], [0.699, 2.73, 2.6], [0.586, 0.188, 2.807], [5.927, 0.635, 5.665], [3.641, 8.436, 5.587], [6.447, 7.25, 6.514], [4.068, 7.366, 4.601], [0.231, 1.247, 0.097], [6.838, 3.441, 2.053], [3.16, 3.251, 5.759], [6.802, 1.69, 5.991], [2.175, 3.73, 6.642], [4.236, 5.98, 1.826], [6.426, 8.011, 5.18], [2.95, 1.316, 7.829], [8.278, 5.939, 5.945], [1.723, 7.046, 5.913], [7.253, 5.764, 3.532], [4.223, 4.335, 8.274], [7.262, 3.541, 7.819], [4.672, 5.567, 0.385], [0.784, 3.614, 6.437], [1.829, 4.949, 1.418], [4.495, 3.603, 5.953], [5.122, 7.85, 0.378], [0.13, 6.688, 1.975], [1.332, 1.345, 2.716], [0.064, 3.382, 7.693], [4.485, 2.717, 1.341], [4.131, 5.824, 6.423], [4.647, 7.693, 1.833], [4.735, 5.055, 4.25], [5.473, 7.372, 4.154], [2.717, 2.343, 4.786], [5.3, 2.213, 7.775], [3.705, 6.799, 7.204], [3.766, 5.931, 5.032], [3.511, 2.045, 3.671], [2.188, 0.197, 7.572], [5.826, 5.932, 3.817], [0.294, 2.915, 5.103], [7.865, 2.256, 2.152], [2.8, 1.319, 2.438], [5.571, 8.165, 2.91], [4.177, 6.85, 8.52], [2.335, 7.394, 2.057], [2.761, 6.088, 1.878], [5.224, 3.607, 4.714], [0.609, 6.595, 6.838], [0.893, 5.865, 8.142], [5.245, 3.423, 2.441], [1.03, 7.688, 2.317]], "H": [[5.256, 0.461, 3.136], [3.441, 7.527, 3.743], [8.44, 8.469, 5.458], [6.115, 0.754, 1.207], [0.925, 4.534, 3.782], [2.994, 0.383, 5.033], [0.452, 6.454, 4.086], [4.844, 1.693, 1.477], [8.5, 4.556, 1.924], [1.809, 5.033, 5.221], [7.081, 4.3, 5.44], [4.869, 0.122, 0.042], [6.363, 1.527, 3.466], [3.105, 0.05, 0.829], [3.226, 7.045, 0.295], [1.395, 1.484, 6.157], [1.099, 0.951, 4.568], [2.024, 6.203, 3.946], [1.286, 7.8, 5.269], [7.044, 0.349, 7.455], [2.485, 3.796, 3.017], [5.442, 7.256, 6.862]]}}, "structure_relaxed_by_dft": {"cubic_cell_side_angstrom": 8.717, "positions_angstrom": {"C": [[7.228, 7.991, 7.562], [6.513, 3.832, 0.52], [6.521, 2.389, 7.165], [4.892, 5.057, 2.8], [3.28, 8.512, 1.859], [6.771, 3.625, 4.659], [8.197, 6.502, 4.557], [7.938, 0.126, 3.42], [7.587, 2.332, 4.897], [6.662, 7.713, 0.206], [1.36, 1.831, 5.153], [0.833, 2.509, 8.486], [2.358, 2.524, 8.605], [6.989, 8.135, 2.475], [4.719, 2.754, 3.636], [7.99, 1.19, 1.029], [7.132, 6.355, 0.732], [2.257, 5.97, 4.932], [0.254, 3.697, 3.757], [4.297, 1.376, 7.288], [5.092, 3.201, 0.118], [2.936, 2.537, 1.38], [7.449, 1.548, 3.527], [1.866, 5.007, 8.643], [7.833, 8.006, 4.679], [7.478, 4.228, 3.438], [8.644, 6.106, 0.515], [0.424, 5.313, 1.646], [7.417, 6.682, 2.272], [2.717, 3.99, 8.016], [4.876, 4.658, 6.949], [0.781, 0.142, 7.965], [6.449, 4.926, 7.41], [7.011, 0.122, 1.163], [7.049, 5.892, 6.536], [8.704, 7.871, 7.454], [6.195, 5.303, 0.219], [2.044, 3.562, 2.067], [4.663, 0.579, 6.205], [2.777, 7.808, 6.66], [0.715, 2.733, 2.607], [0.597, 0.175, 2.828], [5.923, 0.642, 5.653], [3.639, 8.431, 5.588], [6.444, 7.238, 6.476], [4.064, 7.372, 4.599], [0.223, 1.246, 0.087], [6.834, 3.43, 2.051], [3.155, 3.272, 5.771], [6.803, 1.693, 5.986], [2.178, 3.783, 6.635], [4.235, 5.973, 1.823], [6.42, 8.012, 5.161], [2.939, 1.333, 7.811], [8.323, 5.871, 5.952], [1.718, 7.044, 5.902], [7.242, 5.766, 3.538], [4.229, 4.333, 8.275], [7.253, 3.541, 7.827], [4.676, 5.567, 0.39], [0.768, 3.714, 6.433], [1.828, 4.939, 1.431], [4.503, 3.618, 5.95], [5.134, 7.846, 0.364], [0.122, 6.674, 1.988], [1.336, 1.342, 2.723], [0.063, 3.363, 7.679], [4.481, 2.72, 1.347], [4.117, 5.815, 6.426], [4.651, 7.699, 1.821], [4.727, 5.053, 4.26], [5.466, 7.372, 4.138], [2.721, 2.344, 4.801], [5.305, 2.19, 7.798], [3.682, 6.784, 7.208], [3.755, 5.933, 5.032], [3.511, 2.045, 3.681], [2.189, 0.204, 7.569], [5.813, 5.929, 3.815], [0.296, 2.922, 5.102], [7.859, 2.251, 2.154], [2.809, 1.315, 2.439], [5.569, 8.169, 2.902], [4.181, 6.85, 8.514], [2.334, 7.385, 2.046], [2.76, 6.085, 1.867], [5.229, 3.602, 4.712], [0.621, 6.579, 6.845], [0.917, 5.881, 8.157], [5.234, 3.44, 2.446], [1.028, 7.682, 2.33]], "H": [[5.261, 0.47, 3.137], [3.44, 7.531, 3.735], [8.427, 8.466, 5.471], [6.12, 0.759, 1.165], [0.91, 4.547, 3.774], [2.991, 0.387, 5.038], [0.443, 6.441, 4.088], [4.845, 1.697, 1.489], [8.497, 4.531, 1.93], [1.78, 5.046, 5.149], [7.075, 4.266, 5.465], [4.894, 0.116, 0.009], [6.357, 1.534, 3.478], [3.101, 0.046, 0.812], [3.247, 7.07, 0.296], [1.387, 1.548, 6.197], [1.095, 0.929, 4.647], [2.025, 6.254, 3.919], [1.255, 7.796, 5.271], [7.036, 0.332, 7.441], [2.498, 3.792, 3.025], [5.446, 7.253, 6.832]]}}, "run_times": ["melt and quenches on learned NEPs in LAMMPS, and an anneal on PET-MAD-S 1.6, 6 runs (113 to 119 atoms): 4,083 to 4,361 s each on 4 vCPUs (Intel Xeon).", "r²SCAN+rVV10 relaxation in VASP, 6 runs (113 to 119 atoms): 299 to 3,768 s each on 16 vCPUs (AMD EPYC).", "r²SCAN response to a field in VASP, with no result, 3 runs: 25 to 49 s each on 16 vCPUs (Intel Xeon).", "r²SCAN+rVV10 elastic constants in VASP, 6 runs (113 to 119 atoms): 377 to 1,240 s each on 16 vCPUs (AMD EPYC, Intel Xeon).", "HSE06 levels in VASP, 4 runs (113 to 119 atoms): 72 to 597 s each on 16 vCPUs (AMD EPYC, Intel Xeon).", "r²SCAN optical spectrum in VASP, 4 runs (113 to 119 atoms): 299 to 668 s each on 16 vCPUs (AMD EPYC, Intel Xeon).", "r²SCAN response to a field in VASP (113 atoms): 1,579 s on 16 vCPUs (AMD EPYC).", "r²SCAN+rVV10 force constants in VASP (113 atoms): 243 s on 16 vCPUs (Intel Xeon)."]}